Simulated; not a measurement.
{"formula": "In2Sn3F8", "space_group": "C2/c", "property": "orbital make-up of the electronic states", "method": {"name": "r²SCAN+rVV10, with Löwdin's projections of the states", "program": "our DFT code", "known_error": "In our tests on 61 crystals, our DFT code and VASP agreed within 0.05 eV on a centre and 1 point on a share nine times in ten, but another choice of orbitals often changes a share by 10 to 60% of itself, and typically moves a centre by 0.1 eV, or by 0.3 for an early metal's d and 0.7 for a metal's p."}, "notes": ["Our DFT code projects the states on free atoms' orbitals, made orthogonal by Löwdin's method, and our own script averages over energy, so counts and shares are approximate.", "A shell's centre is the mean energy of the middle 80% of its filled states, over all its element's atoms, and its marks are the means around their 10% and 90% points. Its count includes its share of the bonds, so a formally empty shell has one too.", "What a shell has below the lowest energy that is counted, as in the 2s bands of N, O and F, is left out, so its count can be short.", "Energies are from the valence-band top, and states are counted down to −12 eV, or −17 for In 5s and Sn 5s. A shell may have gaps between its marks, so its centre is a mean and needn't be a level. Weight in a distant band can pull a mark far out, and the centre too.", "The shares of the highest filled and the lowest empty state are means over any states that are degenerate with them. Those within 0.3 eV can differ, since a flatter band nearby can outweigh that state.", "The rest of the states lies in shells that aren't named, such as most elements' outer s, or in no orbital, as between the atoms.", "These states are calculated without spin–orbit coupling, which would split In 5p and Sn 5p.", "The remaining notes are on the crystal's structure and ground state.", "The gap of a halide in r²SCAN+rVV10 is typically 25 to 35% too narrow, by our tests."], "caution": "The crystal's structure or ground state is in some doubt; see the notes after the results.", "values": {"filled_shells": {"In 5s": {"electrons_per_atom": 1.8, "centre_eV": -1.44, "lower_mark_eV": -5.7, "upper_mark_eV": -0.1}, "In 5p": {"electrons_per_atom": 0.6, "centre_eV": -3.17, "lower_mark_eV": -5.7, "upper_mark_eV": -0.4}, "Sn 5s": {"electrons_per_atom": 1.6, "centre_eV": -4.0, "lower_mark_eV": -8.0, "upper_mark_eV": -0.7}, "Sn 5p": {"electrons_per_atom": 1.0, "centre_eV": -3.62, "lower_mark_eV": -5.9, "upper_mark_eV": -0.8}, "F 2p": {"electrons_per_atom": 5.6, "centre_eV": -4.6, "lower_mark_eV": -6.5, "upper_mark_eV": -3.2}}, "shares_within_0.3_eV_of_the_valence_band_top_percent": {"In 5s": 62, "F 2p": 18, "Sn 5s": 9, "In 5p": 6, "Sn 5p": 5, "the rest": 1}, "shares_within_0.3_eV_of_the_conduction_band_bottom_percent": {"Sn 5p": 47, "In 5p": 35, "F 2p": 6, "Sn 5s": 2, "In 5s": 1, "the rest": 10}, "shares_of_the_highest_filled_state_percent": {"In 5s": 65, "F 2p": 19, "Sn 5s": 7, "In 5p": 6, "Sn 5p": 2, "the rest": 1}, "shares_of_the_lowest_empty_state_percent": {"Sn 5p": 48, "In 5p": 35, "F 2p": 6, "Sn 5s": 1, "the rest": 10}}, "structure": {"cell": {"a": 12.063, "b": 7.823, "c": 12.432, "beta": 103.98}, "sites": [["In", "8f", 0.2716, 0.1696, 0.3565], ["Sn", "4e", 0, 0.9228, 0.25], ["Sn", "8f", 0.1179, 0.2128, 0.0393], ["F", "8f", 0.0862, 0.0983, 0.3657], ["F", "8f", 0.1359, 0.0365, 0.1777], ["F", "8f", 0.2014, 0.3572, 0.1729], ["F", "8f", 0.227, 0.4027, 0.9614]], "relaxed_in": "r²SCAN+rVV10", "starting_structure": "a calculated one from the Alexandria database"}, "ground_state": {"method": "r²SCAN+rVV10", "program": "our DFT code", "energy_above_hull_meV_per_atom": 110, "magnetic_order": "none"}, "notes_on_the_results": {"notes": ["The remaining notes are on the crystal's structure and ground state.", "The crystal's relaxation moved far from the starting structure.", "The crystal's strongest bonds, judged by their lengths, formed chains before its relaxation, and now form a three-dimensional network.", "Started from a learned potential's guess instead, DFT relaxes the crystal into another form, with space group C2/c and 19.93 Å³ per atom, which is 18 meV per atom lower, and which the energy above the hull doesn't count."]}, "run_times": {"this_property": ["Our DFT code, r²SCAN+rVV10 single point with density of states (26 atoms, 48 k-points, 405-point k-mesh for the density of states): 69 s on 16 vCPUs (AMD EPYC)."]}}